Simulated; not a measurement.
{"formula": "FePd6Au5", "space_group": "Cmmm", "property": "orbital make-up of the electronic states", "method": {"name": "r²SCAN, with Löwdin's projections of the states", "program": "our DFT code", "known_error": "In our tests on 61 crystals, our DFT code and VASP agreed within 0.05 eV on a centre and 1 point on a share nine times in ten, but another choice of orbitals often changes a share by 10 to 60% of itself, and typically moves a centre by 0.1 eV, or by 0.3 for an early metal's d and 0.7 for a metal's p."}, "notes": ["Our DFT code projects the states on free atoms' orbitals, made orthogonal by Löwdin's method, and our own script averages over energy, so counts and shares are approximate.", "A shell's centre is the mean energy of the middle 80% of its filled states, over all its element's atoms, and its marks are the means around their 10% and 90% points. Its count includes its share of the bonds, so a formally empty shell has one too.", "Energies are from the Fermi level, and states are counted down to −12 eV. A shell may have gaps between its marks, so its centre is a mean and needn't be a level. Weight in a distant band can pull a mark far out, and the centre too.", "Densities of states are of both spins, and are converged to about 5%, except beside narrow peaks and in dips. Those at the Fermi level are averaged over about 0.1 eV, so beside a steep edge they take in its tail.", "The rest of the states lies in shells that aren't named, such as most elements' outer s, or in no orbital, as between the atoms. Most metals' empty p shells aren't projected on, so their neighbours' counts and shares take in part of that weight.", "These states are calculated without spin–orbit coupling, which would split Au 5d.", "The remaining notes are on the crystal's structure and ground state.", "r²SCAN puts the magnetic metals Cr, Fe and Co too low in energy beside many of their compounds, so one that has been made can seem unstable, most of all where that element is among its competing phases.", "r²SCAN can give a metal moments that are too large, or that the real one lacks, and can choose the wrong order."], "caution": "The crystal's structure or ground state is in some doubt; see the notes after the results.", "structure": {"cell": {"a": 4.077, "b": 12.218, "c": 7.622}, "sites": [["Fe", "2a", 0, 0, 0], ["Pd", "4l", 0, 0.5, 0.2363], ["Pd", "8n", 0, 0.1625, 0.2438], ["Au", "2d", 0, 0, 0.5], ["Au", "4i", 0, 0.3338, 0], ["Au", "4j", 0, 0.3339, 0.5]], "relaxed_in": "r²SCAN", "starting_structure": "a calculated one from the Alexandria database"}, "values": {"filled_shells": {"Fe 3d": {"electrons_per_atom": 6.3, "centre_eV": -4.16, "lower_mark_eV": -5.7, "upper_mark_eV": -1.4}, "Pd 4d": {"electrons_per_atom": 9.4, "centre_eV": -2.33, "lower_mark_eV": -5.0, "upper_mark_eV": -0.7}, "Au 5d": {"electrons_per_atom": 9.7, "centre_eV": -4.12, "lower_mark_eV": -5.7, "upper_mark_eV": -1.5}}, "states_at_the_fermi_level_per_eV_per_atom": 0.4, "mean_states_per_eV_per_atom_in_ranges_from_the_fermi_level": {"−1.5 to 0 eV": 1.4, "−0.3 to 0 eV": 0.54, "0 to 0.3 eV": 0.39, "0 to 1.5 eV": 0.46}, "shares_at_the_fermi_level_percent": {"Pd 4d": 44, "Au 5d": 14, "Fe 3d": 13, "the rest": 30}, "states_at_the_fermi_level_per_eV_per_atom_of_its_element": {"Fe 3d": 0.62, "Pd 4d": 0.35, "Au 5d": 0.13}}, "ground_state": {"method": "r²SCAN", "program": "our DFT code", "energy_above_hull_meV_per_atom": 6, "magnetic_order": "ferromagnetic", "kind_of_order_is_decided_in_this_method": false}, "notes_on_the_results": {"notes": ["Within 1.5 eV of the Fermi level the density of states, per eV and atom and averaged over about 0.1 eV, is highest (2.21) at the lower end of that range. Within 1.5 eV of the Fermi level it is lowest (0.30) at the upper end of that range.", "The remaining notes are on the crystal's structure and ground state.", "The magnetic order is undecided, since the lowest states are too close to rank with confidence."]}, "run_times": {"this_property": ["Our DFT code, r²SCAN single point with density of states (12 atoms, 405 k-points, 2,601-point k-mesh for the density of states, spin-polarised): 1.9 min on 16 vCPUs (AMD EPYC)."]}}